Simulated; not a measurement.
{"formula": "BiTa2O6F", "space_group": "Imma", "property": "orbital make-up of the electronic states", "method": {"name": "r²SCAN, with Löwdin's projections of the states", "program": "our DFT code", "known_error": "In our tests on 61 crystals, our DFT code and VASP agreed within 0.05 eV on a centre and 1 point on a share nine times in ten, but another choice of orbitals often changes a share by 10 to 60% of itself, and typically moves a centre by 0.1 eV, or by 0.3 for an early metal's d and 0.7 for a metal's p."}, "notes": ["Our DFT code projects the states on free atoms' orbitals, made orthogonal by Löwdin's method, and our own script averages over energy, so counts and shares are approximate.", "A shell's centre is the mean energy of the middle 80% of its filled states, over all its element's atoms, and its marks are the means around their 10% and 90% points. Its count includes its share of the bonds, so a formally empty shell has one too.", "What a shell has below the lowest energy that is counted, as in the 2s bands of N, O and F, is left out, so its count can be short.", "Energies are from the valence-band top, and states are counted down to −12 eV, or −17 for Bi 6s. A shell may have gaps between its marks, so its centre is a mean and needn't be a level. Weight in a distant band can pull a mark far out, and the centre too.", "The shares of the highest filled and the lowest empty state are means over any states that are degenerate with them. Those within 0.3 eV can differ, since a flatter band nearby can outweigh that state.", "The rest of the states lies in shells that aren't named, such as most elements' outer s, or in no orbital, as between the atoms. Most metals' empty p shells aren't projected on, so their neighbours' counts and shares take in part of that weight.", "These states are calculated without spin–orbit coupling, which would split Bi 6p and Ta 5d.", "The remaining notes are on the crystal's structure and ground state.", "With spin–orbit coupling a gap in r²SCAN is usually too narrow, so it needn't be nearer the real one than the gap without."], "structure": {"cell": {"a": 7.305, "b": 7.511, "c": 10.423}, "sites": [["Bi", "4a", 0, 0, 0], ["Ta", "4b", 0, 0, 0.5], ["Ta", "4c", 0.25, 0.25, 0.25], ["O", "4e", 0, 0.25, 0.1774], ["O", "4e", 0, 0.25, 0.5526], ["O", "16j", 0.2025, 0.0641, 0.3793], ["F", "4e", 0, 0.25, 0.8848]], "relaxed_in": "r²SCAN", "starting_structure": "a calculated one from the Materials Project"}, "values": {"filled_shells": {"Bi 6s": {"electrons_per_atom": 1.9, "centre_eV": -8.54, "lower_mark_eV": -10.1, "upper_mark_eV": -1.6}, "Bi 6p": {"electrons_per_atom": 1.0, "centre_eV": -4.54, "lower_mark_eV": -5.6, "upper_mark_eV": -2.2}, "Ta 5d": {"electrons_per_atom": 2.3, "centre_eV": -3.83, "lower_mark_eV": -5.6, "upper_mark_eV": -1.5}, "O 2p": {"electrons_per_atom": 4.9, "centre_eV": -2.52, "lower_mark_eV": -5.1, "upper_mark_eV": -0.5}, "F 2p": {"electrons_per_atom": 5.6, "centre_eV": -3.82, "lower_mark_eV": -5.8, "upper_mark_eV": -2.4}}, "shares_within_0.3_eV_of_the_valence_band_top_percent": {"O 2p": 96, "Ta 5d": 2, "the rest": 1}, "shares_within_0.3_eV_of_the_conduction_band_bottom_percent": {"Bi 6p": 55, "Ta 5d": 33, "O 2p": 3, "F 2p": 2, "the rest": 6}, "shares_of_the_highest_filled_state_percent": {"O 2p": 96, "Ta 5d": 2, "the rest": 1}, "shares_of_the_lowest_empty_state_percent": {"Bi 6p": 59, "Ta 5d": 31, "F 2p": 2, "O 2p": 2, "the rest": 7}}, "ground_state": {"method": "r²SCAN", "program": "our DFT code", "energy_above_hull_meV_per_atom": 75, "magnetic_order": "none"}, "notes_on_the_results": {"notes": ["The remaining notes are on the crystal's structure and ground state.", "Without spin–orbit coupling, a wide gap in r²SCAN of an oxide of Bi is typically within about 10% of the measured edge of absorption."]}, "run_times": {"this_property": ["Our DFT code, r²SCAN single point with density of states (20 atoms, 5×5×5 k-mesh, 10×10×10 k-mesh for the density of states): 37 s on 16 vCPUs (AMD EPYC)."]}}